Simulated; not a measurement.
{"formula": "CaMnZr2N4", "space_group": "Cmcm", "property": "band gap", "method": {"name": "HSE06, without phonons or spin–orbit coupling", "program": "dft", "known_error": "In our tests on 44 magnetic insulators of 3d metals, HSE06 missed the measured gap, mostly an edge of absorption, by 0.7 eV on average, and was usually too wide."}, "notes": ["Whether the gap is direct is judged in the zone of the magnetic cell, which is twice as large as the crystal's primitive cell and folds its bands.", "HSE06 can hold up moments and open a false gap in a compound that is really a metal, as many with one d electron or a mixed valence are.", "The remaining notes are on the crystal's structure and ground state.", "r²SCAN can give a metal moments that are too large, or that the real one lacks, and can choose the wrong order."], "caution": "The crystal's structure or ground state is in some doubt; see the notes after the results.", "values": {"band_gap_eV": 0.38, "gap_type": "indirect", "least_direct_gap_eV": 0.67}, "structure": {"cell": {"a": 3.261, "b": 11.048, "c": 11.399}, "sites": [["Ca", "4c", 0, 0.1014, 0.25], ["Mn", "4c", 0, 0.8363, 0.25], ["Zr", "8f", 0, 0.367, 0.0476], ["N", "4a", 0, 0, 0], ["N", "4c", 0, 0.4358, 0.25], ["N", "8f", 0, 0.2615, 0.6075]], "relaxed_in": "r²SCAN", "starting_structure": "a calculated one from the Alexandria database"}, "ground_state": {"method": "r²SCAN", "program": "dft", "energy_above_hull_meV_per_atom": 72, "band_gap_eV": 0.0, "magnetic_order": "antiferromagnetic"}, "notes_on_the_results": {"notes": ["The remaining notes are on the crystal's structure and ground state.", "The ground state's bands, in r²SCAN, touch or overlap only slightly, and that functional can close a real gap."]}, "run_times": {"this_property": ["HSE06 single point with band energies, 3 runs (32 atoms, 40 k-points, spin-polarised): from 54 s to 86 s (both of those: bands at 8 k-points) on 32 vCPUs (AMD EPYC), summing to 3.4 min.", "PBEsol+U single point, 2 runs (32 atoms, 8 k-points, spin-polarised): 14 to 15 s each on 4 vCPUs (AMD EPYC).", "PBEsol+U search for the lowest filling of the orbitals (32 atoms, 8 k-points, spin-polarised, light settings): 17 s on 4 vCPUs (AMD EPYC).", "Together these used 1.9 vCPU-hours."]}}